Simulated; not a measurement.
{"formula": "Sc5Pt4Al", "space_group": "P4/mmm", "property": "plasma frequency and Fermi velocity", "method": {"name": "r²SCAN", "program": "The DFT code and BoltzTraP2 26.3.1", "known_error": "In our tests on 28 metals, its plasma frequencies missed the measured ones by 13% in the median and were mostly too high, most of all in the magnets Fe and FeSn, at 1.7 and 2.6 times the measured."}, "notes": ["BoltzTraP2 interpolated the bands from 759 irreducible k-points. The sums over the Fermi surface are at 300 K, without spin–orbit coupling. The plasma frequency is Drude's, unscreened. All electrons are taken to have one mean free path λ, which isn't calculated. Correlations that make electrons heavier are left out."], "values": {"plasma_frequency_eV": 5.52, "rms_fermi_velocity_1e5_m_per_s": 6.1, "resistivity_times_mean_free_path_1e-16_ohm_m2": 10.7, "lowest_plasma_frequency_eV": 4.42, "highest_plasma_frequency_eV": 5.99, "resistivity_times_mean_free_path_along_best_axis_1e-16_ohm_m2": 9.54, "resistivity_times_mean_free_path_along_worst_axis_1e-16_ohm_m2": 14.1}, "structure": {"cell": {"a": 3.302, "c": 16.553}, "sites": [["Sc", "1a", 0, 0, 0], ["Sc", "2g", 0, 0, 0.1979], ["Sc", "2g", 0, 0, 0.3928], ["Pt", "2h", 0.5, 0.5, 0.1005], ["Pt", "2h", 0.5, 0.5, 0.301], ["Al", "1d", 0.5, 0.5, 0.5]], "relaxed_in": "r²SCAN", "starting_structure": "a calculated one from the Alexandria database"}, "ground_state": {"method": "r²SCAN", "program": "dft", "energy_above_hull_meV_per_atom": 73, "magnetic_order": "none"}, "notes_on_the_results": {"notes": ["The plasma frequency is 5.99 eV in the ab plane and 4.42 along c, with a root mean square of 5.52. On their own k-mesh, these sums have 0.57 states per eV and atom at the Fermi level.", "The resistivity times λ is 9.54 × 10⁻¹⁶ Ω m² in the ab plane and 14.1 along c, with a harmonic mean of 10.7."]}, "run_times": {"this_property": ["r²SCAN single point with band energies (10 atoms, 288 k-points, bands at 56 k-points): 17 s on 4 vCPUs (AMD EPYC).", "r²SCAN single point with band energies, 6 runs (10 atoms, 288 k-points): from 8 s (bands at 128 k-points) to 21 s (bands at 759 k-points) on 16 vCPUs (AMD EPYC), summing to 89 s.", "BoltzTraP2, band interpolation and Boltzmann transport, 4 runs (10 atoms, 10 bands): from 8 s (128 irreducible k-points) to 13 s (759 irreducible k-points) on 4 vCPUs (AMD EPYC), summing to 44 s.", "Together these used 28 vCPU-minutes."]}}